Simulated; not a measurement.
{"formula": "La2Al3", "space_group": "Cmce", "property": "plasma frequency and Fermi velocity", "method": {"name": "r²SCAN", "program": "The DFT code and BoltzTraP2 26.3.1", "known_error": "In our tests on 28 metals, its plasma frequencies missed the measured ones by 13% in the median and were mostly too high, most of all in the magnets Fe and FeSn, at 1.7 and 2.6 times the measured."}, "notes": ["BoltzTraP2 interpolated the bands from 2574 irreducible k-points. The sums over the Fermi surface are at 300 K, without spin–orbit coupling. The plasma frequency is Drude's, unscreened. All electrons are taken to have one mean free path λ, which isn't calculated. Correlations that make electrons heavier are left out."], "values": {"plasma_frequency_eV": 3.33, "rms_fermi_velocity_1e5_m_per_s": 3.91, "resistivity_times_mean_free_path_1e-16_ohm_m2": 19.0, "lowest_plasma_frequency_eV": 2.08, "highest_plasma_frequency_eV": 4.53, "resistivity_times_mean_free_path_along_best_axis_1e-16_ohm_m2": 11.3, "resistivity_times_mean_free_path_along_worst_axis_1e-16_ohm_m2": 40.1}, "structure": {"cell": {"a": 5.673, "b": 11.013, "c": 8.217}, "sites": [["La", "8f", 0, 0.156, 0.4008], ["Al", "4a", 0, 0, 0], ["Al", "8e", 0.25, 0.4054, 0.25]], "relaxed_in": "r²SCAN", "starting_structure": "a calculated one from the Alexandria database"}, "ground_state": {"method": "r²SCAN", "program": "dft", "energy_above_hull_meV_per_atom": 40, "magnetic_order": "none"}, "notes_on_the_results": {"notes": ["The plasma frequency is 4.53 eV along a, 2.89 along c and 2.08 along b, with a root mean square of 3.33. On their own k-mesh, these sums have 0.71 states per eV and atom at the Fermi level.", "The resistivity times λ is 11.3 × 10⁻¹⁶ Ω m² along a, 22.3 along c and 40.1 along b, with a harmonic mean of 19.0."]}, "run_times": {"this_property": ["r²SCAN single point with band energies, 10 runs (10 atoms, 192 k-points): from 10 s (bands at 63 k-points) to 36 s (bands at 1,287 k-points) on 16 vCPUs (AMD EPYC), summing to 3.6 min.", "BoltzTraP2, band interpolation and Boltzmann transport, 5 runs (10 atoms, 6 bands): from 2 s (148 irreducible k-points) to 40 s (2,574 irreducible k-points) on 4 vCPUs (AMD EPYC), summing to 54 s.", "Together these used 61 vCPU-minutes."]}}